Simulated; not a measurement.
{"formula": "RbCdUBr6", "space_group": "P-31c", "property": "orbital make-up of the electronic states", "method": {"name": "r²SCAN+U (U = 1 eV on uranium), with Löwdin's projections of the states", "program": "dft", "known_error": "We haven't tested it with a U on an f shell, and without a U another choice of orbitals often changes a share by 10 to 60% of itself, and typically moves a centre by 0.1 eV, or by 0.3 for an early metal's d and 0.7 for a metal's p."}, "notes": ["The DFT code projects the states on free atoms' orbitals, made orthogonal by Löwdin's method, and our own script averages over energy, so counts and shares are approximate.", "A shell's centre is the mean energy of the middle 80% of its filled states, over all its element's atoms, and its marks are the means around their 10% and 90% points. Its count includes its share of the bonds, so a formally empty shell has one too.", "In our tests against measurement (in arXiv:1505.05245 and arXiv:2007.11150), r²SCAN put the d states of Zn and Cd 1.6 to 3.2 eV too high.", "Energies are from the valence-band top, and states are counted down to −12 eV, or −17 for Rb 4p, Cd 4d, U 6d and Br 4p. A shell may have gaps between its marks, so its centre is a mean and needn't be a level. Weight in a distant band can pull a mark far out, and the centre too.", "The U lowers the filled states of the shell that it acts on and raises the empty ones, so these figures depend on its size.", "In reality the 5f states of U are much changed by spin–orbit coupling and by correlation, which are left out, so their figures are only a rough guide.", "The shares of the highest filled and the lowest empty state are means over any states that are degenerate with them. Those within 0.3 eV can differ, since a flatter band nearby can outweigh that state.", "The d shell of U is wide enough to take in part of the neighbours' states, so its weight in the filled states can be too high.", "These states are calculated without spin–orbit coupling, which would split Br 4p and Rb 4p.", "The remaining notes are on the crystal's structure and ground state.", "The ground state's moments on uranium are the spins alone, without the orbital moments that spin–orbit coupling brings. The real moments on uranium, and their order, may be quite different, or they may vanish.", "In our tests on UO₂, CeO₂ and CeF₃, the gap in r²SCAN+U was about 1 to 3 eV too narrow (against the measured gaps in Chen and Kaltsoyannis, J. Phys. Chem. C 126, 11426, 2022; Lukens et al., Chemical Science, 2023; and Itoh et al., Journal of Luminescence, 2009).", "With spin–orbit coupling a gap in r²SCAN+U is usually too narrow, so it needn't be nearer the real one than the gap without.", "r²SCAN+U can choose the wrong magnetic order, or give one to a crystal that really has none."], "caution": "Some of these results are doubtful; see the notes after them.", "values": {"filled_shells": {"Rb 4p": {"electrons_per_atom": 6.0, "centre_eV": -11.26, "lower_mark_eV": -11.3, "upper_mark_eV": -11.2}, "Cd 4d": {"electrons_per_atom": 10.0, "centre_eV": -9.06, "lower_mark_eV": -9.1, "upper_mark_eV": -9.0}, "U 6d": {"electrons_per_atom": 1.7, "centre_eV": null, "lower_mark_eV": null, "upper_mark_eV": -3.0}, "U 5f": {"electrons_per_atom": 3.2, "centre_eV": -0.08, "lower_mark_eV": -1.7, "upper_mark_eV": 0.0}, "Br 4p": {"electrons_per_atom": 5.5, "centre_eV": -3.26, "lower_mark_eV": -4.4, "upper_mark_eV": -2.5}}, "shares_within_0.3_eV_of_the_valence_band_top_percent": {"U 5f": 95, "Br 4p": 4, "the rest": 1}, "shares_within_0.3_eV_of_the_conduction_band_bottom_percent": {"U 6d": 22, "Br 4p": 14, "U 5f": 3, "the rest": 61}, "shares_of_the_highest_filled_state_percent": {"U 5f": 94, "Br 4p": 5}, "shares_of_the_lowest_empty_state_percent": {"U 6d": 17, "Br 4p": 11, "U 5f": 1, "the rest": 71}, "other_spins_edge_below_the_valence_band_top_eV": 2.4, "other_spins_edge_above_the_conduction_band_bottom_eV": 0.08, "top_and_bottom_have_opposite_spins": false}, "structure": {"cell": {"a": 7.409, "c": 14.968}, "sites": [["Rb", "2b", 0, 0, 0], ["Cd", "2c", "1/3", "2/3", 0.25], ["U", "2d", "2/3", "1/3", 0.25], ["Br", "12i", 0.0138, 0.3772, 0.14]], "relaxed_in": "r²SCAN+U (U = 1 eV on uranium)", "starting_structure": "a calculated one from the Alexandria database"}, "ground_state": {"method": "r²SCAN+U", "program": "dft", "energy_above_hull_meV_per_atom": 33, "magnetic_order": "ferromagnetic", "kind_of_order_is_decided_in_this_method": false}, "notes_on_the_results": {"notes": ["Part of U 6d lies far down, among the s bands, which pull its lower mark down to −15.5 eV, and can pull its centre too, which comes out at −5.45 eV, so neither is given as a value.", "The highest energy at which Rb 4p holds most of the states is −11.24 eV, and the next band begins 2.10 eV above that.", "The rest of the states lies in shells that aren't named, such as most elements' outer s, or in no orbital, as between the atoms. At the conduction-band bottom it is so large that the named shells are a poor description. Most metals' empty p shells aren't projected on, so their neighbours' counts and shares take in part of that weight.", "The remaining notes are on the crystal's structure and ground state.", "The magnetic order is undecided, since the lowest states are too close to rank with confidence. The spins lie 7.4 Å or more apart and hardly couple, so they would be paramagnetic at all but the lowest temperatures.", "The electrons with a U may settle in several states, and this is the lowest that a search found in this cell."]}, "run_times": {"this_property": ["r²SCAN+U single point with density of states (18 atoms, 48 k-points, 324-point k-mesh for the density of states, spin-polarised): 90 s on 16 vCPUs (Intel Xeon)."]}}